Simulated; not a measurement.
{"formula": "Y8As3PTe3", "space_group": "R-3m", "property": "optical response and colour of a metal", "method": {"name": "r²SCAN+rVV10", "program": "dft", "known_error": "In our tests on 21 metals, its reflectance near 633 nm missed the measured one by 4 percentage points in the median, but by 19 to 28 in copper, TiN and AuAl₂, and in an earlier test by 38 in VN."}, "notes": ["The spectrum is that of independent particles, without local fields or spin–orbit coupling. The free electrons' damping isn't calculated, but taken as 0.1 eV. The transitions between bands are smeared by 0.1 eV, and their lifetimes, which would smooth peaks and dips, are left out.", "A reflectance is a flat surface's at normal incidence, and the colour is that of its mirror reflection in daylight. They and ε are means over polarisations. The film is free-standing and has that mean ε, and the sunlight is AM1.5G. The sphere is far smaller than the wavelength, and a value for a range is a mean over photon energy. The dip is the lowest clear local minimum from 390 to 750 nm, and its place is only rough.", "The lowest plasmon is taken as the first energy at which ε₁ rises through zero with an ε₂ under 2, or under 5 if that zero is sharp. The strongest peak of energy loss can lie far higher. Over 8 eV ε₁ often grazes zero, so the plasmon can be many eV wide, and another zero could have counted. Its energy hasn't been tested against measurement."], "structure": {"cell": {"a": 8.269, "c": 20.895}, "sites": [["Y", "6c", 0, 0, 0.239], ["Y", "18h", 0.1651, 0.8349, 0.5733], ["As", "9d", 0.5, 0, 0.5], ["P", "3b", 0, 0, 0.5], ["Te", "9e", 0.5, 0, 0]], "relaxed_in": "r²SCAN+rVV10", "starting_structure": "a calculated one from the Alexandria database"}, "values": {"unscreened_plasma_energy_of_free_electrons_eV": 2.72, "least_unscreened_plasma_energy_over_polarisations_eV": 2.11, "polarisation_of_plasmon_and_onset": "across c", "lowest_plasmon_eV": 15.93, "interband_onset_eV": null, "reflectance_percent": {"450 nm": 31, "550 nm": 22, "633 nm": 26, "650 nm": 26}, "permittivity_at_633_nm": {"ε1": 3.0, "ε2": 6.0}, "dip_in_reflectance": {"wavelength_nm": 550, "reflectance_percent": 22}, "interband_ε2": {"0.5 eV": 38, "0.75 eV": 14, "1 eV": 9.1, "1.25 eV": 8.1, "1.5 eV": 7.5, "2 eV": 5.6, "3 eV": 7.9, "5 eV": 8.7}, "colour_CIELAB": {"L*": 56, "a*": 6, "b*": -10, "C*": 12}, "sunlight_absorbed_by_an_opaque_piece_percent": 61, "daylight_through_a_10_nm_film_percent": 61, "width_of_hyperbolic_range_eV": 0.0, "absorption_of_a_small_sphere_in_water_um2_per_um3": {"400 to 700 nm": 13, "700 to 1350 nm": 14}, "mean_interband_ε2_from_800_to_2500_nm": 12}, "ground_state": {"method": "r²SCAN+rVV10", "program": "dft", "energy_above_hull_meV_per_atom": 66, "magnetic_order": "none"}, "notes_on_the_results": {"notes": ["The free electrons' plasma energy is 2.72 eV (3.0 across c and 2.1 along c). The plasmon is given for light polarised across c, where the crystal conducts best. That polarisation's ε₁ first rises through zero at 1.65 eV, but with an ε₂ of 4.6 that is too damped to count as a plasmon. With such a loss a zero counts only if its width is under a fifth of its energy, and this one's width is 0.80 eV. The lowest zero that is sharp, or has little loss, is the plasmon at 15.93 eV.", "Up to 8 eV, the mean ε₂ of the transitions between bands has local peaks of 9.0 at 3.7 eV and 8.8 at 5.1 eV. For light polarised across c, the ε₂ of the transitions between bands is already over 1 at 0.3 eV, the lowest energy that is looked at, so no onset is given. A clear window, in which it stays under 1 just above the plasmon, is looked for only where the plasmon lies under 5 eV.", "At 633 nm, by axis, ε is 3.0 + 4.2i across c and 3.1 + 9.5i along c. Depending on the polarisation, it reflects 21% across c and 36% along c, a contrast of 16 points by the unrounded values.", "Between 0.5 and 5 eV, a small sphere of it in water absorbs with its most prominent peak at 1.58 eV, where its cross-section for each volume is 20 μm² per μm³ and ε is −0.80 + 5.1i for the polarisation that absorbs most. By 5 eV that cross-section has risen further, to 40. The sphere's plasmon needs ε₁ near −3.5 and a small ε₂.", "From 0.91 eV to 1.65 eV, ε₁ is negative for one polarisation and positive for another. But to count as hyperbolic it has to be larger in size than ε₂ in both, and no such range is 0.05 eV wide. Within that stretch it comes nearest at 1.08 eV, where ε is −7.3 + 10i across c and 5.5 + 7.8i along c."]}, "run_times": {"this_property": ["r²SCAN+rVV10 single point with independent-particle optics (15 atoms, 196 k-points, 247 bands, k·p interpolation between the k-points): 40 s on 16 vCPUs (AMD EPYC)."]}}